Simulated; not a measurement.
{"formula": "La3AgSnSe7", "space_group": "P6_3", "property": "Raman spectrum", "method": {"name": "harmonic modes at Γ, from force constants by displacements in r²SCAN+rVV10, and Born charges and Raman tensors by perturbation theory in r²SCAN, with Placzek's formula for a powder's areas at 532 nm and 300 K, off resonance", "program": "The DFT code, with our own scripts for the modes, their symmetries and their areas", "known_error": "In our tests on 40 insulators, half of 110 measured Raman lines were met within 1.4%, and nine in ten within 7%; the line of largest area was the one that is measured strongest in 8 of 10 crystals (whose spectra we took from memory), and no efficiency was set against a measured one."}, "notes": ["Strongest means of largest area. Widths aren't calculated, and a narrow line may stand taller.", "Only a few kinds of bond are examined in naming a mode's motion, so it may also stretch others.", "The values leave out spin–orbit coupling.", "The remaining notes are on the crystal's structure and ground state.", "r²SCAN+rVV10 puts Cu's and Ag's filled d levels too high, so such a compound's gap is typically 0.6 to 1.1 eV too narrow, and can close."], "caution": "Some of these results are doubtful; see the notes after them.", "structure": {"cell": {"a": 10.839, "c": 6.26}, "sites": [["Ag", "2a", 0, 0, 0], ["La", "6c", 0.1347, 0.3576, 0.4409], ["Sn", "2b", "1/3", "2/3", 0.8586], ["Se", "2b", "1/3", "2/3", 0.2558], ["Se", "6c", 0.0886, 0.5734, 0.6914], ["Se", "6c", 0.1037, 0.2691, 0.9628]], "relaxed_in": "r²SCAN+rVV10", "starting_structure": "a calculated one from the Materials Project"}, "values": {"lines_allowed_by_symmetry": 34, "strongest_line_cm-1": 197, "strongest_line_percent_of_area": 34, "strongest_line_efficiency_1e-9_per_cm_per_sr": 3800, "total_efficiency_1e-9_per_cm_per_sr": 11000, "lines": [{"frequency_cm-1": 31, "symmetry": "A", "area_percent_of_strongest": null, "kinetic_energy_and_motion": "Ag 81%"}, {"frequency_cm-1": 42, "symmetry": "A", "area_percent_of_strongest": null, "kinetic_energy_and_motion": "La 60%, Se 33%"}, {"frequency_cm-1": 59, "symmetry": "E2", "area_percent_of_strongest": 4, "kinetic_energy_and_motion": "Se 44%, Sn 37%"}, {"frequency_cm-1": 61, "symmetry": "E1", "area_percent_of_strongest": 4, "kinetic_energy_and_motion": "La 39%, Se 33%, Sn 21%"}, {"frequency_cm-1": 67, "symmetry": "E2", "area_percent_of_strongest": "<1", "kinetic_energy_and_motion": "La 48%, Se 31%, Ag 18%"}, {"frequency_cm-1": 69, "symmetry": "E1", "area_percent_of_strongest": 3, "kinetic_energy_and_motion": "Se 44%, La 29%, Sn 16%"}, {"frequency_cm-1": 73, "symmetry": "E2", "area_percent_of_strongest": 2, "kinetic_energy_and_motion": "Se 44%, Ag 28%, La 22%"}, {"frequency_cm-1": 80, "symmetry": "E2", "area_percent_of_strongest": 4, "kinetic_energy_and_motion": "La 69%, Se 22%"}, {"frequency_cm-1": 81, "symmetry": "E1", "area_percent_of_strongest": 7, "kinetic_energy_and_motion": "La 35%, Se 32%, Ag 26%"}, {"frequency_cm-1": 82, "symmetry": "A", "area_percent_of_strongest": 7, "kinetic_energy_and_motion": "Se 68%, Sn 20%"}, {"frequency_cm-1": 92, "symmetry": "E2", "area_percent_of_strongest": 1, "kinetic_energy_and_motion": "Se 54%, La 42%"}, {"frequency_cm-1": 92, "symmetry": "E1", "area_percent_of_strongest": 12, "kinetic_energy_and_motion": "Se 56%, La 39%"}, {"frequency_cm-1": 109, "symmetry": "E1", "area_percent_of_strongest": 28, "kinetic_energy_and_motion": "Se 71%, La 24%"}, {"frequency_cm-1": 112, "symmetry": "A", "area_percent_of_strongest": 3, "kinetic_energy_and_motion": "Se 48%, La 43%"}, {"frequency_cm-1": 117, "symmetry": "E2", "area_percent_of_strongest": "<1", "kinetic_energy_and_motion": "Se 80%, La 18%"}, {"frequency_cm-1": 121, "symmetry": "E1", "area_percent_of_strongest": 18, "kinetic_energy_and_motion": "Se 76%, La 24%"}, {"frequency_cm-1": 123, "symmetry": "E2", "area_percent_of_strongest": "<1", "kinetic_energy_and_motion": "Se 73%, La 27%"}, {"frequency_cm-1": 124, "symmetry": "A", "area_percent_of_strongest": 1, "kinetic_energy_and_motion": "Se 79%"}, {"frequency_cm-1": 128, "symmetry": "E2", "area_percent_of_strongest": 2, "kinetic_energy_and_motion": "Se 67%, La 31%"}, {"frequency_cm-1": 129, "symmetry": "E1", "area_percent_of_strongest": 6, "kinetic_energy_and_motion": "Se 67%, La 31%"}, {"frequency_cm-1": 136, "symmetry": "A", "area_percent_of_strongest": 4, "kinetic_energy_and_motion": "La 48%, Se 48%"}, {"frequency_cm-1": 139, "symmetry": "A", "area_percent_of_strongest": 2, "kinetic_energy_and_motion": "Se 71%, La 28%"}, {"frequency_cm-1": 143, "symmetry": "E2", "area_percent_of_strongest": 3, "kinetic_energy_and_motion": "Se 86%"}, {"frequency_cm-1": 145, "symmetry": "E1", "area_percent_of_strongest": "<1", "kinetic_energy_and_motion": "Se 65%, La 33%"}, {"frequency_cm-1": 150, "symmetry": "A", "area_percent_of_strongest": 8, "kinetic_energy_and_motion": "Se 52%, La 45%"}, {"frequency_cm-1": 161, "symmetry": "E2", "area_percent_of_strongest": 6, "kinetic_energy_and_motion": "Se 79%, La 17%"}, {"frequency_cm-1": 168, "symmetry": "E1", "area_percent_of_strongest": 3, "kinetic_energy_and_motion": "Se 88%"}, {"frequency_cm-1": 173, "symmetry": "A", "area_percent_of_strongest": 7, "kinetic_energy_and_motion": "Se 90%"}, {"frequency_cm-1": 196, "symmetry": "E2", "area_percent_of_strongest": 4, "kinetic_energy_and_motion": "Se 63%, Ag 35%; stretches Ag–Se"}, {"frequency_cm-1": 197, "symmetry": "A", "area_percent_of_strongest": 100, "kinetic_energy_and_motion": "Se 99%; stretches Sn–Se"}, {"frequency_cm-1": 197, "symmetry": "E1", "area_percent_of_strongest": 36, "kinetic_energy_and_motion": "Se 61%, Ag 37%; stretches Ag–Se"}, {"frequency_cm-1": 229, "symmetry": "E1", "area_percent_of_strongest": 5, "kinetic_energy_and_motion": "Se 60%, Sn 40%; stretches Sn–Se"}, {"frequency_cm-1": 237, "symmetry": "E2", "area_percent_of_strongest": 6, "kinetic_energy_and_motion": "Se 57%, Sn 40%; stretches Sn–Se"}, {"frequency_cm-1": 264, "symmetry": "A", "area_percent_of_strongest": 7, "kinetic_energy_and_motion": "Se 59%, Sn 41%; stretches Sn–Se"}], "optical_modes_by_where_symmetry_allows_them": {"Raman": "12E2", "Raman and infrared": "11A + 11E1", "neither Raman nor infrared": "12B"}, "mean_electronic_permittivity": 8.12}, "ground_state": {"method": "r²SCAN+rVV10", "program": "dft", "energy_above_hull_meV_per_atom": 0, "magnetic_order": "none"}, "notes_on_the_results": {"notes": ["Its lines under 50 cm⁻¹ aren't counted among the strongest, in the shares or in the efficiencies. They lie close to the laser's own line, and their areas go nearly as the inverse square of an unsure frequency. As calculated, and in percent of the strongest line above 50 cm⁻¹, those areas are 2 at 31 and 3 at 42 cm⁻¹.", "A spectrum might not resolve the strongest and the lines at 196.1 and 197.0 cm⁻¹. As one line, they would have an efficiency of 5333 × 10⁻⁹ per cm and steradian, but only vibrations that symmetry makes equal count as one line here.", "In the vibration at 197 cm⁻¹, with the largest move of an atom taken as 0.1 Å, the first-order changes of length include +0.08 to +0.10 Å for Sn–Se (2.49 to 2.54 Å long, and changing most at 2.54) and −0.06 to +0.01 Å for La–Se (3.04 to 3.37 Å long, and changing most at 3.27).", "For the three strongest lines above 50 cm⁻¹, the sites with at least 15% of the kinetic energy are: Se2 (77%) and Se1 (21%) in the A line at 197 cm⁻¹; Se3 (57%) and Ag (37%) in the E1 line at 197 cm⁻¹; Se3 (36%), Se2 (33%) and La (24%) in the E1 line at 109 cm⁻¹. An element's sites are numbered in the structure's order.", "With a least direct gap of only 1.80 eV in r²SCAN+rVV10, the Raman strengths are rough, and in our test a gap of 1.2 eV gave ZnO the wrong strongest line. They grow fast as a gap narrows, so any error in the gap shows in them, and a laser of 2.33 eV that is near the real gap, or above it, gives other strengths, by resonance.", "Polar modes are given at their transverse frequencies, with only the Raman area that is scattered within about 15 cm⁻¹ of those. Their longitudinal and oblique waves scatter at other frequencies, up to 270 cm⁻¹, and are left out of the lines, the total and the shares.", "A separate calculation of its harmonic spectrum, by frozen waves, found no imaginary mode at its own wavevectors."]}, "run_times": {"this_property": ["r²SCAN+rVV10 finite-difference Γ-point phonons with their ground state (24 atoms, 45 k-points): 12 min on 16 vCPUs (AMD EPYC).", "r²SCAN DFPT permittivity and Born charges with their ground state (24 atoms, 45 k-points, further k-points of its own for the field's response): 2.8 min on 16 vCPUs (AMD EPYC).", "r²SCAN DFPT Raman tensors and χ⁽²⁾ with their ground state (24 atoms, 36 k-points, further k-points of its own for the field's response): 22 min on 16 vCPUs (Intel Xeon).", "Together these used 9.8 vCPU-hours."]}}